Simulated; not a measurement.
{"material": "amorphous Hf₂Si₂O₅N₂", "defect": "O in place of N", "method": "These results are calculated by density functional theory, in the hybrid HSE06 unless a key names another functional. The film is modelled by 6 periodic cells, with no surface, which were chosen from 12 for a low energy, a wide gap and few dangling bonds. First the learned potential PET-MAD-S 1.6 quenched them from the melt at about 70 K/ps, with springs to keep hot anions from pairing. r²SCAN then aged each by keeping whichever of over 100 local disturbances lowered it, and r²SCAN+rVV10 relaxed it to zero stress. Plain r²SCAN then relaxed its atoms once more. Each site is a random N atom of a cell. The film only relaxes about the defect, and isn't melted or annealed with it, so an impurity that was there during growth may be bonded otherwise. Our plane-wave PAW DFT code relaxed each charge at fixed volume and spin, first in r²SCAN (500 eV) from distorted starts and from the neighbouring charges' structures, and then in HSE06 (450 eV) from the best of those, at Γ. Spin–orbit coupling and zero-point motion are left out. Charged cells have Kumagai and Oba's correction, and vertical levels that of Gake et al., both in our own code, with the film's dielectric constants from perturbation theory in r²SCAN, at Γ in one to three of its cells.", "known_error": "In our tests, mostly on vacancies, H and main-group guests in oxides and nitrides, a site's thermodynamic level in HSE06 moved by 0.05 eV in VASP at the same structures (root mean square), by 0.2 in a cell four times as large, and by 0.2 with 60% more starts, which moved a mean of six sites by 0.1. Most hardly moved, and a few by 1 eV or more. Those starts moved HSE06's vertical levels by 0.4 eV, and formation energies in both HSE06 and r²SCAN by 0.2, apart from two sites in Si₃N₄. Where we compared them, HSE06's gaps of such cells lay from about 1.5 eV under measured ones (SiO₂ and AlN) to about 1 over (Nb₂O₅), so whether a level near an edge is in a real film's gap isn't settled.", "check_against_measurements": "We found no measured level of an identified defect in an amorphous nitride. In HSE06, eleven vertical levels in amorphous oxides were 0.9 eV from measured absorption, photoemission and detrapping energies (root mean square), which misses our bar of 0.6, though an absorption also has the attraction that these leave out. The error in a change was 1.2 eV, against 2.1 for predicting none. HSE06's thermodynamic levels in two silicate glasses failed against redox potentials in melts: under 80% of pairs were in order, and changes were worse than predicting none. A melt compensates each charge and these cells don't, and the errors follow the defect's charge, by about 1 eV for each unit.", "definitions": "A level is the Fermi level at which two relaxed charges are equal in energy, whatever barrier lies between them. A vertical level keeps the atoms of its first charge, and has no attraction between electron and hole. Each method's edges are its own highest filled and lowest empty levels of the same cell with nothing added. They can be tail states, and they and the film's own traps can lie on the miscoordinated atoms that a fast quench leaves. U is the level at which a charge gains an electron less that at which it loses one. It is given only at sites where every carrier is on or beside the defect, so its mean needn't be the difference of the mean levels. A carrier counts as spread if under about half of it lies in a sphere of 15 atoms' volume. So small a cell can't hold a shallow, hydrogen-like state. A state with no unpaired electron is spin-restricted. Each method has its own state of each charge, which is the lowest that it found, except that one with a spread carrier has to be 0.7 eV lower to count, and one with a carrier trapped elsewhere 0.5 eV. Charges that weren't tried can be lower, as the film itself can trap further carriers. A bond is any contact within 0.45 Å of the covalent radii's sum that no third atom bridges at over 80°. Formation energies have the Fermi level at the method's own valence edge, and exchange atoms with O₂ molecules and N₂ molecules. They leave out what the glass itself gained, where undoing the defect shows a gain. An atom's spin or share is that in its Voronoi cell.", "charges_tried": ["+1", "0", "−1"], "site": "1 of 6", "place_angstrom": [5.71, 10.43, 1.79], "bonds_of_the_N_that_was_there_in_r2scan": "Si at 1.68, Si at 1.69, Hf at 1.99 Å", "the_host_cells_atoms_by_number_of_bonds_in_r2scan": {"Hf": {"5": 2, "6": 12, "7": 4, "8": 2}, "N": {"3": 13, "4": 7}, "O": {"2": 14, "3": 32, "4": 4}, "Si": {"4": 19, "5": 1}}, "structure_before_relaxing_made_from_the_r2scan_host": {"lattice_angstrom": [[10.863, -0.011, -0.057], [-0.015, 11.334, -0.1], [-0.055, -0.101, 10.907]], "positions_angstrom": {"Hf1": [5.56, 5.99, 1.09], "Hf2": [10.49, 3.2, 0.88], "Hf3": [9.52, 10.22, 4.13], "Hf4": [1.74, 9.05, 3.22], "Hf5": [0.62, 1.36, 3.34], "Hf6": [0.44, 8.53, 8.6], "Hf7": [5.23, 2.88, 7.37], "Hf8": [8.93, 10.75, 7.78], "Hf9": [5.59, 2.89, 0.11], "Hf10": [8.07, 7.49, 9.51], "Hf11": [2.62, 6.98, -0.05], "Hf12": [9.38, 11.02, 0.49], "Hf13": [0.85, 6.94, 5.87], "Hf14": [4.26, 0.03, 8.98], "Hf15": [10.67, 5.39, 9.51], "Hf16": [6.47, 11.1, 5.69], "Hf17": [3.27, 2.99, 2.27], "Hf18": [4.59, 8.29, 8.82], "Hf19": [2.56, 3.46, 9.36], "Hf20": [7.2, 9.18, 2.26], "N21": [7.0, 2.75, 9.11], "N22": [5.1, 4.14, 2.03], "N23": [2.23, 5.58, 9.17], "N24": [4.67, 9.85, 10.13], "N25": [9.68, 6.85, 2.06], "N26": [2.04, 5.26, 6.29], "N27": [10.22, 7.36, 10.27], "N28": [6.91, 11.38, 7.78], "N29": [9.02, 3.53, 5.25], "N30": [5.99, 0.71, 10.44], "N31": [1.25, 2.93, 7.61], "N32": [9.37, 4.76, 0.18], "N33": [6.93, 4.03, 6.92], "N34": [4.03, 9.88, 7.51], "N35": [10.29, 5.86, 4.64], "N36": [9.92, 0.91, 4.51], "N37": [3.99, 7.01, 7.16], "N38": [10.77, 8.49, 4.27], "N39": [1.44, 8.73, 6.78], "O40": [5.97, 8.06, 5.44], "O41": [4.52, 6.98, 10.51], "O42": [7.49, 5.12, 2.25], "O43": [2.63, 1.54, 3.88], "O44": [8.59, 0.45, 9.8], "O45": [7.48, 9.78, 0.13], "O46": [3.98, 4.35, 7.9], "O47": [4.36, 6.35, 4.48], "O48": [6.58, 3.48, 4.19], "O49": [6.21, 7.43, 2.85], "O50": [7.31, 10.29, 3.91], "O51": [8.21, 5.63, 8.79], "O52": [10.8, 1.52, 9.41], "O53": [7.52, 6.92, 0.5], "O54": [7.28, 5.79, 4.95], "O55": [7.12, 2.6, 1.53], "O56": [4.32, 2.18, 9.01], "O57": [5.87, 4.69, 10.51], "O58": [2.36, 0.46, 9.53], "O59": [0.76, 3.68, 10.27], "O60": [2.21, 8.35, 9.6], "O61": [2.5, 11.21, 5.72], "O62": [3.27, 2.7, 5.91], "O63": [0.99, 5.91, 0.66], "O64": [4.84, 1.06, 6.47], "O65": [6.5, 8.06, 8.6], "O66": [8.31, 7.91, 4.08], "O67": [3.19, 10.23, 2.58], "O68": [10.83, 6.69, 7.71], "O69": [9.93, 1.3, 1.49], "O70": [3.46, 3.32, 0.24], "O71": [1.38, 2.49, 1.76], "O72": [0.21, 10.65, 8.16], "O73": [9.12, 9.87, 2.11], "O74": [4.37, 1.33, 1.89], "O75": [9.16, 8.94, 8.51], "O76": [7.44, 1.4, 5.53], "O77": [3.6, 6.52, 1.88], "O78": [3.47, 8.83, 5.09], "O79": [0.75, 3.29, 4.92], "O80": [4.76, 11.59, 4.2], "O81": [8.56, 10.22, 5.97], "O82": [10.22, 3.71, 2.81], "O83": [2.68, 4.52, 3.42], "O84": [9.56, 3.7, 8.35], "O85": [0.22, 10.55, 10.66], "O86": [1.2, 8.28, 1.44], "O87": [1.98, 7.05, 3.89], "O88": [0.59, 10.74, 3.11], "O89": [9.6, 1.49, 7.09], "Si90": [9.81, 7.2, 3.74], "Si91": [3.15, 6.04, 3.4], "Si92": [1.84, 3.57, 6.14], "Si93": [4.4, 7.53, 5.61], "Si94": [0.8, 0.15, 9.53], "Si95": [2.78, 9.71, 6.39], "Si96": [9.0, 1.84, 5.51], "Si97": [4.45, 11.24, 2.57], "Si98": [10.89, 7.21, 0.93], "Si99": [6.84, 7.2, 4.36], "Si100": [6.62, 3.7, 2.58], "Si101": [10.59, 2.44, 8.05], "Si102": [8.58, 5.79, 1.21], "Si103": [3.05, 5.69, 7.61], "Si104": [5.96, 10.59, 0.13], "Si105": [7.14, 1.05, 9.25], "Si106": [7.87, 4.06, 8.36], "Si107": [10.3, 4.21, 4.35], "Si108": [3.53, 1.07, 5.26], "Si109": [7.45, 4.24, 5.35], "O110": [5.71, 10.43, 1.79]}}, "gap_in_hse06_ev": 4.63, "gap_in_r2scan_ev": 3.72, "levels": [{"charges": "+1/0", "above_valence_edge_in_hse06_ev": 3.82, "below_conduction_edge_in_hse06_ev": 0.81, "above_valence_edge_in_r2scan_ev": 3.16, "notes_on_hse06": ["Here the spin changes on the atoms beside the O, and hardly on the O itself."]}, {"charges": "0/−1", "above_valence_edge_in_hse06_ev": 3.21, "below_conduction_edge_in_hse06_ev": 1.42, "above_valence_edge_in_r2scan_ev": 2.69, "notes_on_hse06": ["Here the spin changes on the atoms beside the O, and hardly on the O itself."]}, {"charges": "+1/−1", "above_valence_edge_in_hse06_ev": 3.52, "below_conduction_edge_in_hse06_ev": 1.12, "above_valence_edge_in_r2scan_ev": 2.93}], "vertical_levels": [{"from_charge": "0", "to_charge": "+1", "above_valence_edge_in_hse06_ev": 2.71, "below_conduction_edge_in_hse06_ev": 1.93}, {"from_charge": "−1", "to_charge": "0", "above_valence_edge_in_hse06_ev": 0.06, "below_conduction_edge_in_hse06_ev": 4.57}], "u_by_charge_in_hse06_ev": {"0": -0.61}, "states_in_hse06": [{"charge": "+1", "unpaired_electrons": 0, "lowest_of_the_charges_tried_at_fermi_levels": "below 3.52 eV", "formation_energy_in_hse06_ev": -4.89, "formation_energy_in_r2scan_ev": -4.25, "correction_included_in_hse06_ev": 0.16, "bonds_of_the_added_O": "Si at 1.69, Si at 1.70, Hf at 2.11 Å", "unpaired_electrons_tried_in_either_method": [0], "starts": {"HSE06": 1, "r²SCAN": 7}, "largest_force_ev_per_angstrom": 0.024, "relaxed_positions_of_atoms_that_moved_over_0.15_angstrom": {"Hf14": [4.13, 0.03, 9.14], "N24": [4.58, 9.84, 10.29], "N34": [3.94, 9.93, 7.64], "O45": [7.41, 9.91, 0.32], "O58": [2.27, 0.54, 9.67], "O65": [6.49, 8.17, 8.73]}}, {"charge": "0", "unpaired_electrons": 1, "carriers": "on or beside the defect", "formation_energy_in_hse06_ev": -1.07, "formation_energy_in_r2scan_ev": -1.09, "bonds_of_the_added_O": "Si at 1.67, Si at 1.69, Hf at 2.16 Å", "atoms_with_most_spin": [{"atom": "Hf20", "spin": 0.45, "from_the_added_atom_angstrom": 2.2, "bonds": "O at 2.05, O at 2.09, O at 2.10, O at 2.16, O at 2.19, O at 2.46, O at 2.70 Å"}, {"atom": "Hf1", "spin": 0.13, "from_the_added_atom_angstrom": 4.5, "bonds": "O at 1.98, O at 2.08, O at 2.18, N at 2.19, O at 2.25, O at 2.29, O at 2.48 Å"}], "unpaired_electrons_tried_in_either_method": [1], "starts": {"HSE06": 1, "r²SCAN": 12}, "largest_force_ev_per_angstrom": 0.038, "relaxed_positions_of_atoms_that_moved_over_0.15_angstrom": {"Hf14": [4.08, 0.04, 9.2], "Hf20": [7.17, 9.04, 2.22], "N24": [4.55, 9.83, 10.33], "N34": [3.91, 9.95, 7.69], "O45": [7.43, 9.92, 0.24], "O49": [6.22, 7.32, 2.96], "O58": [2.22, 0.56, 9.73], "O65": [6.48, 8.17, 8.75], "O78": [3.61, 8.87, 5.23], "O110": [5.72, 10.59, 1.84]}}, {"charge": "−1", "unpaired_electrons": 0, "carriers": "on or beside the defect", "lowest_of_the_charges_tried_at_fermi_levels": "above 3.52 eV", "formation_energy_in_hse06_ev": 2.15, "formation_energy_in_r2scan_ev": 1.6, "correction_included_in_hse06_ev": 0.06, "bonds_of_the_added_O": "Si at 1.65, Si at 1.67 Å", "shortest_new_or_shortened_unbridged_contacts_between_the_films_cations": ["Hf20–Si97 at 2.71 Å"], "other_minima": [{"uncorrected_energy_over_this_in_hse06_ev": 0.88, "unpaired_electrons": 2, "carriers": "some trapped elsewhere in the film"}], "unpaired_electrons_tried_in_either_method": [0, 2], "starts": {"HSE06": 2, "r²SCAN": 21}, "largest_force_ev_per_angstrom": 0.042, "relaxed_positions_of_atoms_that_moved_over_0.15_angstrom": {"Hf3": [9.65, 10.31, 3.98], "Hf4": [1.66, 8.95, 3.09], "Hf5": [1.06, 1.35, 3.49], "Hf7": [4.89, 2.96, 7.01], "Hf9": [5.91, 2.87, 0.06], "Hf10": [8.03, 7.37, 9.35], "Hf11": [2.57, 6.78, 0.12], "Hf12": [9.17, 11.12, 0.55], "Hf14": [3.89, 0.17, 9.37], "Hf16": [6.7, 11.13, 5.51], "Hf17": [3.23, 3.43, 1.86], "Hf18": [4.44, 8.44, 9.13], "Hf19": [2.66, 3.48, 9.53], "Hf20": [7.31, 8.91, 2.28], "N21": [7.23, 2.67, 9.26], "N23": [2.04, 5.62, 9.2], "N24": [4.43, 9.96, 10.53], "N26": [2.04, 5.43, 6.39], "N27": [10.08, 7.34, 10.22], "N28": [7.04, 11.47, 7.52], "N30": [5.9, 0.73, 10.22], "N33": [6.88, 3.77, 6.89], "N34": [3.74, 10.07, 7.87], "N36": [10.21, 0.95, 4.44], "N37": [4.08, 7.05, 7.45], "O40": [6.09, 7.9, 5.61], "O43": [3.07, 1.4, 3.83], "O44": [8.45, 0.14, 9.7], "O45": [7.2, 10.14, 0.6], "O46": [3.93, 4.44, 8.1], "O47": [4.38, 6.29, 4.73], "O49": [6.26, 7.22, 2.95], "O50": [7.48, 10.28, 3.69], "O51": [7.97, 5.56, 8.63], "O52": [10.53, 1.54, 9.33], "O54": [7.38, 5.68, 5.05], "O55": [7.2, 2.5, 1.61], "O56": [4.1, 2.04, 8.51], "O58": [2.04, 0.7, 9.84], "O60": [2.15, 8.23, 9.72], "O61": [2.6, 11.04, 5.6], "O62": [3.31, 3.14, 5.85], "O63": [0.78, 5.87, 0.67], "O64": [4.96, 1.16, 5.96], "O65": [6.41, 8.32, 9.0], "O67": [3.38, 9.71, 2.61], "O69": [9.75, 1.46, 1.32], "O70": [3.15, 4.77, 0.41], "O73": [9.25, 9.76, 2.02], "O74": [3.86, 2.46, 0.1], "O75": [9.1, 8.83, 8.33], "O76": [7.68, 1.37, 5.18], "O77": [3.68, 6.69, 2.1], "O78": [3.68, 8.78, 5.45], "O80": [4.95, 10.85, 4.22], "O81": [8.7, 10.25, 5.81], "O82": [10.26, 3.91, 2.78], "O83": [2.69, 4.65, 3.35], "O85": [-0.02, 10.56, 10.69], "O86": [1.11, 8.18, 1.37], "O87": [2.05, 7.15, 4.06], "O88": [0.79, 10.77, 3.01], "Si91": [3.22, 6.14, 3.57], "Si92": [1.86, 3.75, 6.22], "Si93": [4.51, 7.46, 5.89], "Si94": [0.55, 0.21, 9.63], "Si95": [2.79, 9.65, 6.55], "Si96": [9.2, 1.84, 5.4], "Si97": [4.93, 10.16, 2.66], "Si98": [10.73, 7.19, 0.86], "Si99": [6.87, 7.05, 4.46], "Si103": [3.0, 5.78, 7.77], "Si104": [5.74, 10.89, 0.31], "Si105": [7.12, 0.98, 9.08], "Si108": [3.81, 0.54, 4.97], "O110": [5.22, 11.52, 1.74]}}]}